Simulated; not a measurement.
{"formula": "ZnGa2GeN4", "space_group": "I-42m", "property": "point defect", "of": {"defect": "O on N's site"}, "method": {"name": "r²SCAN supercell at one k-point, searched from several starting structures in PBEsol, corrected for its size, and set against HSE06's band edges", "program": "VASP 6.6.1, with our DFT code for the band edges and the permittivity, and pydefect 0.10.1 for the correction", "known_error": "Twenty donors' levels were 0.15 eV from measured ones on average, but the seven deeper than 0.1 eV were 0.4 off and the worst 1.4; formation energies were 0.5 eV off for Schottky and Frenkel pairs, nearly all in halides, and a like calculation of neutral oxygen vacancies was 0.8 eV off."}, "notes": ["Charges from +1 to −1 were calculated, in a supercell of 80 atoms whose images lie 10.0 Å apart. There, at one mean-value k-point, away from Γ, VASP relaxed eleven defect structures with PBEsol, and then, with r²SCAN, the best at each charge that the defect held. A relaxation stops, often at its first step in the second functional, once it is predicted to gain under 4 meV more in the first or 8 meV in the second, and that gain is counted. One that runs out of steps may have up to 50 meV left. The size correction (after Kumagai and Oba) uses a static permittivity of 9.9 to 10.1 by axis.", "The remaining notes are on the crystal's structure and ground state.", "The gap in r²SCAN is typically 20 to 30% too narrow, by our tests."], "caution": "Some of these results are doubtful; see the notes after them.", "structure": {"cell": {"a": 4.524, "c": 8.867}, "sites": [["Zn", "2a", 0, 0, 0], ["Ga", "4d", 0, 0.5, 0.25], ["Ge", "2b", 0, 0, 0.5], ["N", "8i", 0.234, 0.234, 0.3748]], "relaxed_in": "r²SCAN", "starting_structure": "a calculated one from the Alexandria database"}, "values": {"host_band_gap_eV": 2.99, "stable_charges": [1, 0], "transition_levels": [{"charges": "+1/0", "above_valence_band_eV": 2.96, "below_conduction_band_eV": 0.03, "kind": "shallow donor"}], "formation_energy_with_fermi_level_at_valence_band_top_eV": {"+1": -1.4, "0": 1.56}, "formation_energy_with_fermi_level_in_mid_gap_eV": 0.09, "growth_for_these_energies": {"chemical_potentials_from_elements_at_0_K_eV": {"O": -3.31, "N": -0.67}, "in_equilibrium_with": ["the phases into which the crystal would decompose, in its place", "elemental Ge", "elemental Zn", "solid GaN from the Materials Project", "solid ZnGeN₂ from the Materials Project", "solid ZnGaON from our own calculations"]}}, "ground_state": {"method": "r²SCAN", "program": "our DFT code", "energy_above_hull_meV_per_atom": 6, "magnetic_order": "none"}, "notes_on_the_results": {"notes": ["Aligned by the mean electrostatic potential, HSE06's valence-band top lies 0.61 eV below r²SCAN's, and its conduction-band bottom 0.28 eV above r²SCAN's, whose gap is 2.11 eV with the supercell's settings. Unless it is said below, a deep level stays put while those edges move, so its depth changes by that edge's shift.", "The level (+1/0) is shallow: no deeper state of its electron was found by a search that began in PBEsol, and a hydrogen-like model with a calculated band mass of 0.19 free-electron masses binds it by roughly 0.026 eV.", "At a charge of +1, it has 1 Ge at 1.93 Å, 2 Ga at 2.01 Å and 1 Zn at 2.17 Å, where N had 1 Ge at 1.86 Å, 2 Ga at 1.95 Å and 1 Zn at 2.03 Å.", "By these energies the crystal can't form from N₂ at 1000 K and 1 bar (−1.03 eV for N), so, of the growths that its competing phases allow, the one that needs the least of that gas is taken, whether or not it is the best. These energies put the crystal 6 meV per atom above its competing phases of other formulas, which is within the functional's error, so it is taken as level with them, which narrows the chemical potentials' range or fixes them.", "At a charge of −1 the extra electrons spread widely from each of the search's usual starting structures that settled in PBEsol, whose conduction band lies too low. So four distorted starting structures were relaxed again at a k-point where that band lies 1.04 eV higher. The lowest structure that kept those electrons localised was relaxed in r²SCAN at the usual k-point, and kept them there too.", "With the Fermi level at the valence-band top, the formation energy is 5.67 eV at a charge of −1. By these runs that charge is never stable, and in a larger cell the defect may not keep it.", "With the Fermi level less than 1.40 eV above the valence-band top its energy is below zero, so it would form until it had pushed the Fermi level back.", "Only the nearest neighbours are listed, so longer bonds may be left out. HSE06 often makes so wide a gap too narrow, by a few tenths of an eV or, in the widest, by over 2 eV, so levels may lie further from one edge or both than is given, and one just inside the true gap may be missed. The edges' error also passes into the formation energies of charged states, and of those with a shallow or localised carrier."]}, "run_times": {"this_property": ["Our DFT code, r²SCAN single point (8 atoms, 5×5×5 k-mesh): 7 s on 4 vCPUs (AMD EPYC).", "Our DFT code, HSE06 single point (8 atoms, 5×5×5 k-mesh): 13 s on 16 vCPUs (AMD EPYC).", "Our DFT code, r²SCAN single point with band energies (8 atoms, 245 k-points, bands at 4 k-points): 8 s on 4 vCPUs (AMD EPYC).", "Our DFT code, r²SCAN DFPT Γ-point phonons, permittivity and Born charges with their ground state (8 atoms, 147 k-points, further k-points of its own for the field's response): 83 s on 4 vCPUs (Intel Xeon Platinum 8488C).", "pydefect, finite-size charge corrections, 14 runs: 2 to 3 s each on 4 vCPUs, summing to 32 s.", "Its runs, timed or not, include those on the perfect crystal, and any on an element, but not those behind its hull of competing phases."]}}